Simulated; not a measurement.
{"formula": "SrAgRu2O8", "space_group": "C2/m", "property": "magnetic moments under pressure", "method": {"name": "r²SCAN, from cells of slightly less and more volume with the shape and atoms relaxed, at 0 K", "program": "dft", "known_error": "In our tests of r²SCAN on three strongly magnetic metals, the net moment's fall with pressure was within 12% of the measured one in two of them, but three times too small in YFe₂, and in 29 crystals whose d ln m/d ln V was 1 or more, another meta-GGA found no magnetic order in half, and typically differed by a factor of two in the rest."}, "notes": ["The remaining notes are on the crystal's structure and ground state.", "Without a U, r²SCAN can turn an insulating oxide or halide with moments into a metal.", "r²SCAN can give a metal moments that are too large, or that the real one lacks, and can choose the wrong order."], "caution": "Some of these results are doubtful; see the notes after them.", "structure": {"cell": {"a": 8.537, "b": 6.08, "c": 7.619, "beta": 93.55}, "sites": [["Ag", "2a", 0, 0, 0], ["Sr", "2c", 0, 0, 0.5], ["Ru", "4i", 0.3823, 0, 0.2357], ["O", "4i", 0.2587, 0, 0.0457], ["O", "4i", 0.2841, 0, 0.4315], ["O", "8j", 0.0068, 0.2552, 0.7625]], "relaxed_in": "r²SCAN", "starting_structure": "a calculated one from the Alexandria database"}, "values": {"log_moment_slope_with_log_volume": 0.22, "hydrostatic_bulk_modulus_GPa": 11.7}, "ground_state": {"method": "r²SCAN", "program": "dft", "energy_above_hull_meV_per_atom": 103, "magnetic_order": "ferromagnetic"}, "notes_on_the_results": {"notes": ["With 2% less and more volume (steps of 0.02 in ln V), and the shape and atoms relaxed, in the same magnetic order, the pressure changes by +0.24 and −0.23 GPa, which is a bulk modulus of 11.7 GPa. Each 1% of volume changes a by 1.05%, b by 0.02% and c by −0.08%, and the angles too.", "The integral of the spin density's size, which is 0.27 μB per atom, changes by −0.47% when squeezed and by +0.40% when stretched, so d ln m/d ln V is 0.22. The net moment doesn't change.", "In this method a strain lowers the structure's energy, so it is mechanically unstable, and these results are for it with its symmetry kept.", "The remaining notes are on the crystal's structure and ground state.", "The ground state leaves out spin–orbit coupling, which is strong on Ru, and can change or remove the moments, and with them the order and any gap."]}, "run_times": {"this_property": ["r²SCAN relaxation in a fixed cell, 7 runs (12 atoms, 480 k-points, spin-polarised): from 34 s (3 steps) to 74 s (6 steps) on 16 vCPUs (AMD EPYC), summing to 6.0 min."]}}